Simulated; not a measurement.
{"formula": "Cu2ScSe3", "space_group": "C2/m", "property": "electric field gradients and quadrupole couplings", "method": {"name": "r²SCAN", "program": "dft", "known_error": "In our tests on 74 crystals, 83 quadrupole couplings of various elements lay typically 10% from the measured ones, and within 25% four times in five, though small ones can be far off."}, "notes": ["The gradients are for atoms at rest. Vzz is the tensor's principal value of largest size. A coupling is the size of eQVzz/h, for the isotope's tabulated quadrupole moment Q (Stone, IAEA, INDC(NDS)-0833, 2021). A site's number counts its element's sites in the structure's order."], "caution": "Some of these results are doubtful; see the notes after them.", "structure": {"cell": {"a": 19.442, "b": 3.809, "c": 6.838, "beta": 96.58}, "sites": [["Cu", "4i", 0.0437, 0, 0.1684], ["Cu", "4i", 0.2918, 0, 0.5698], ["Sc", "4i", 0.3468, 0, 0.9661], ["Se", "4i", 0.0818, 0, 0.8412], ["Se", "4i", 0.2464, 0, 0.2267], ["Se", "4i", 0.4141, 0, 0.6439]], "relaxed_in": "r²SCAN", "starting_structure": "a calculated one from the Alexandria database"}, "values": {"sites": {"Cu1": {"Vzz_1e21_V_per_m2": -1.59, "asymmetry": 0.4, "Vzz_axis": "at 86° to its shortest bond (to Se)", "isotope": "63Cu", "quadrupole_coupling_size_MHz": 8.44, "highest_NQR_line_MHz": 4.33}, "Cu2": {"Vzz_1e21_V_per_m2": -2.97, "asymmetry": 0.07, "Vzz_axis": "towards a neighbouring Se", "isotope": "63Cu", "quadrupole_coupling_size_MHz": 15.8, "highest_NQR_line_MHz": 7.91}, "Sc": {"Vzz_1e21_V_per_m2": -1.3, "asymmetry": 0.33, "isotope": "45Sc", "quadrupole_coupling_size_MHz": 6.94, "highest_NQR_line_MHz": 1.47}, "Se1": {"Vzz_1e21_V_per_m2": -11.2, "asymmetry": 0.81}, "Se2": {"Vzz_1e21_V_per_m2": -10.2, "asymmetry": 0.44}, "Se3": {"Vzz_1e21_V_per_m2": 14.1, "asymmetry": 0.95}}}, "ground_state": {"method": "r²SCAN", "program": "dft", "energy_above_hull_meV_per_atom": 48, "magnetic_order": "none"}, "notes_on_the_results": {"notes": ["At Cu1, a coarser mesh of k-points changes the gradient by 6%.", "By Löwdin's projections, Cu1's d orbitals hold 9.67 electrons, and dxy + dx²−y² − (dxz + dyz)/2 − dz² is −0.04, with z along the axis of Vzz; Cu2's d orbitals hold 9.76 electrons, and dxy + dx²−y² − (dxz + dyz)/2 − dz² is +0.01, with z along the axis of Vzz. These counts move charge from anions to cations, so they compare only between sites with like neighbours, and to about 0.03 electron. A positive imbalance makes Vzz more positive, but uneven p orbitals, which aren't counted, often outweigh it.", "At Sc, Se1, Se2 and Se3, a coarser mesh of k-points may change the gradient by up to a quarter, or by 0.04 × 10²¹ V/m² where it is small.", "Where the asymmetry is near 1, Vzz's sign and axis say little."]}, "run_times": {"this_property": ["r²SCAN single point with electric field gradients, 2 runs (12 atoms): 29 s (400 k-points) and 31 s (864 k-points) on 16 vCPUs.", "r²SCAN single point (12 atoms, 400 k-points): 20 s on 16 vCPUs (AMD EPYC).", "Together these used 21 vCPU-minutes."]}}